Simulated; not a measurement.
{"formula": "Zr2CoNi", "space_group": "P-1", "property": "plasma frequency and Fermi velocity", "method": {"name": "r²SCAN", "program": "The DFT code and BoltzTraP2 26.3.1", "known_error": "In our tests on 28 metals, its plasma frequencies missed the measured ones by 13% in the median and were mostly too high, most of all in the magnets Fe and FeSn, at 1.7 and 2.6 times the measured."}, "notes": ["BoltzTraP2 interpolated the bands from 2522 irreducible k-points. The sums over the Fermi surface are at 300 K, without spin–orbit coupling. The plasma frequency is Drude's, unscreened. All electrons are taken to have one mean free path λ, which isn't calculated. Correlations that make electrons heavier are left out.", "The remaining notes are on the crystal's structure and ground state.", "r²SCAN puts the magnetic metals Cr, Fe and Co too low in energy beside many of their compounds, so one that has been made can seem unstable, most of all where that element is among its competing phases."], "caution": "The crystal's structure or ground state is in some doubt; see the notes after the results.", "values": {"plasma_frequency_eV": 3.72, "rms_fermi_velocity_1e5_m_per_s": 3.2, "resistivity_times_mean_free_path_1e-16_ohm_m2": 12.4, "lowest_plasma_frequency_eV": 3.43, "highest_plasma_frequency_eV": 3.89, "resistivity_times_mean_free_path_along_best_axis_1e-16_ohm_m2": 11.4, "resistivity_times_mean_free_path_along_worst_axis_1e-16_ohm_m2": 14.0}, "structure": {"cell": {"a": 5.201, "b": 5.199, "c": 5.195, "alpha": 102.34, "beta": 101.62, "gamma": 101.67}, "sites": [["Zr", "2i", 0.2186, 0.3093, 0.045], ["Zr", "2i", 0.2247, 0.8025, 0.5685], ["Co", "2i", 0.3255, 0.8416, 0.0963], ["Ni", "2i", 0.3345, 0.3236, 0.5688]], "relaxed_in": "r²SCAN", "starting_structure": "a calculated one from the Alexandria database"}, "ground_state": {"method": "r²SCAN", "program": "dft", "energy_above_hull_meV_per_atom": 60, "magnetic_order": "none"}, "notes_on_the_results": {"notes": ["The plasma frequency is 3.89 eV at 24° from the normal to the ac plane, 3.83 at 14° from c and 3.43 at 5° from the normal to the bc plane, with a root mean square of 3.72. On their own k-mesh, these sums have 0.84 states per eV and atom at the Fermi level.", "The resistivity times λ is 11.4 × 10⁻¹⁶ Ω m² at 21° from the normal to the ac plane, 12.0 at 10° from c and 14.0 at 4° from the normal to the bc plane, with a harmonic mean of 12.4.", "The remaining notes are on the crystal's structure and ground state.", "Another structure of this formula, one from the Materials Project in space group Amm2, lies 13 meV per atom below the crystal."]}, "run_times": {"this_property": ["r²SCAN single point with band energies, 6 runs (8 atoms, 392 k-points): from 16 s (bands at 882 k-points) to 43 s (bands at 320 k-points) on 16 vCPUs, summing to 2.8 min.", "BoltzTraP2, band interpolation and Boltzmann transport, 3 runs (8 atoms, 5 bands): from 4 s (338 irreducible k-points) to 29 s (2,522 irreducible k-points) on 4 vCPUs (AMD EPYC), summing to 38 s.", "Together these used 47 vCPU-minutes."]}}